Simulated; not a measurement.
{"formula": "Ba2LaBiO6", "space_group": "C2/m", "property": "relaxed structure and formation energy", "method": {"name": "r²SCAN", "program": "dft", "known_error": "On oxides and halides in our tests, it missed measured formation enthalpies by 0.07 eV per atom and volumes by 1% on average. Its competing phases and elements may have used any of our builds. Put on one zero, their energies agreed within 0.13 meV per atom in nine of ten, but about one magnetic run in fifty ended in another state."}, "notes": ["A learned potential took the relaxation's first steps, and DFT finished it. No distortion of lower symmetry was looked for, except any that an order of spins or orbitals brings, so the crystal may be unstable against one.", "The values with spin–orbit coupling rest on a further run, with no atom moved. All the others leave it out. In our tests on four compounds of Pb, formation energies lay 0.12 eV per atom below measured enthalpies on average without the coupling, and 0.03 below with it.", "The hull is built from a list of measured and predicted phases of these elements, in the same method. Most of those were relaxed by a learned potential and then loosely by DFT, which in a few left the potential's cell as it was.", "Without spin–orbit coupling, which lowers free atoms of Tl, Pb, Bi and Po, the cohesive energy is too high.", "A label such as O1 counts that element's sites, in the structure's order.", "The formation energy is relative to bcc Ba, double hcp La, rhombohedral Bi and O₂ molecules.", "The gap in r²SCAN is typically 20 to 30% too narrow, by our tests."], "values": {"formation_energy_eV_per_atom": -2.599, "energy_above_hull_meV_per_atom": 0, "cohesive_energy_eV_per_atom": 5.33, "band_gap_eV": 2.62, "gap_is_direct": false, "least_direct_gap_eV": 2.71, "density_g_per_cm3": 7.0, "volume_Å3_per_atom": 17.05, "magnetic_order": "none", "formation_energy_with_spin_orbit_eV_per_atom": -2.553, "band_gap_with_spin_orbit_eV": 2.59, "least_direct_gap_with_spin_orbit_eV": 2.75, "dimensions_of_bonding": 3, "is_polar": false, "nearest_neighbours_Å": {"Bi–O": 2.11, "La–O": 2.36, "Ba–O": 2.71}, "neighbours": {"Ba": "11 O at 2.71 to 3.46 Å [1 more O at 3.57 Å]", "La": "6 O (4 at 2.36 and 2 at 2.38 Å) [LaO₆ octahedron, angles 87 to 93°]", "Bi": "6 O at 2.11 Å [BiO₆ octahedron]", "O1": "1 Bi at 2.11 Å, 1 La at 2.38 Å and 3 Ba (1 at 2.71 and 2 at 3.15 Å)", "O2": "1 Bi at 2.11 Å, 1 La at 2.36 Å and 4 Ba (2 at 2.81 to 2.85 and 2 at 3.36 to 3.46 Å)"}, "shortest_distances_of_other_pairs_Å": {"Ba–Bi": 3.77, "Ba–La": 3.79}, "lowest_mixture_of_other_formulas": [{"formula": "Ba4Bi2O9", "space_group": "P-1", "share_of_atoms": 0.75, "formation_energy_eV_per_atom": -2.152, "structure_is_by_analogy": true}, {"formula": "La2O3", "space_group": "P-3m1", "share_of_atoms": 0.25, "formation_energy_eV_per_atom": -3.683, "structure_is_from": "the Materials Project"}], "energy_above_that_mixture_meV_per_atom": -65}, "measured": ["Measured: band gap 1.6 eV (optical absorption).", "Measured: optical gap 1.77 eV (monoclinic double perovskite, powder, diffuse reflectance)."], "structure": {"cell": {"a": 10.715, "b": 6.205, "c": 6.27, "beta": 125.11}, "sites": [["Ba", "4i", 0.2475, 0, 0.739], ["La", "2a", 0, 0, 0], ["Bi", "2d", 0, 0.5, 0.5], ["O", "4i", 0.266, 0, 0.1887], ["O", "8j", 0.043, 0.2613, 0.3099]], "relaxed_in": "r²SCAN", "before_relaxation": {"source": "a calculated one from the Materials Project", "space_group": "C2/m", "cell": {"a": 10.853, "b": 6.289, "c": 6.323, "beta": 125.06}, "sites": [["Ba", "4i", 0.2486, 0, 0.741], ["La", "2a", 0, 0, 0], ["Bi", "2d", 0, 0.5, 0.5], ["O", "4i", 0.2634, 0, 0.1917], ["O", "8j", 0.0398, 0.261, 0.303]]}}, "notes_on_the_results": {"notes": ["Through its 11 O, Ba shares faces with 4 Ba, 3 La and 3 Bi, edges with 2 Ba, 1 La and 1 Bi, and corners with 10 Ba. Through its 6 O, La shares faces with 6 Ba, edges with 2 Ba, and corners with 6 Bi. Through its 6 O, Bi shares faces with 6 Ba, edges with 2 Ba, and corners with 6 La.", "Another structure of this formula, one built by analogy with a form of Ba₂LuBiO₆, in space group R-3, lies 1 meV per atom above the crystal, which counts as a tie, and has nearly the same volume.", "The relaxed crystal is itself among the listed phases, one from the Materials Project, and the Materials Project or the COD lists a sample in its space group.", "No moments survive from a start with parallel spins.", "The band gap is indirect, from the zone-boundary point k = (0.5, 0.5, 0) to the zone-boundary point k = (1, 0, 0). The least direct gap lies at the zone-boundary point k = (1, 0, 0). Here k is in the reciprocal axes of the conventional cell."]}, "run_times": {"relaxation_and_ground_state": ["r²SCAN single point, 3 runs (10 atoms): from 7 s (48 k-points) to 30 s (6×6×6 k-mesh) on 4 vCPUs, summing to 46 s.", "r²SCAN relaxation (10 atoms, 60 k-points, 4 steps): 13 s on 4 vCPUs (AMD EPYC).", "r²SCAN single point with band energies, 3 runs (10 atoms, 60 k-points): from 10 s (bands at 15 k-points) to 15 s (bands at 116 k-points) on 4 vCPUs (AMD EPYC), summing to 38 s.", "r²SCAN+SOC single point with band energies (10 atoms, 48 k-points, bands at 10 k-points): 11 s on 16 vCPUs (AMD EPYC).", "Together these used 9.4 vCPU-minutes."]}}